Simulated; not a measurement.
{"formula": "BaPF", "space_group": "Cmcm", "property": "plasma frequency and Fermi velocity", "method": {"name": "r²SCAN", "program": "The DFT code and BoltzTraP2 26.3.1", "known_error": "In our tests on 28 metals, its plasma frequencies missed the measured ones by 13% in the median and were mostly too high, most of all in the magnets Fe and FeSn, at 1.7 and 2.6 times the measured."}, "notes": ["BoltzTraP2 interpolated the bands from 4845 irreducible k-points. The sums over the Fermi surface are at 300 K, without spin–orbit coupling. The plasma frequency is Drude's, unscreened. All electrons are taken to have one mean free path λ, which isn't calculated. Correlations that make electrons heavier are left out."], "caution": "Some of these results are doubtful; see the notes after them.", "structure": {"cell": {"a": 4.421, "b": 14.928, "c": 4.079}, "sites": [["Ba", "4c", 0, 0.146, 0.25], ["P", "4c", 0, 0.465, 0.25], ["F", "4c", 0, 0.744, 0.25]], "relaxed_in": "r²SCAN", "starting_structure": "a calculated one from the Alexandria database"}, "values": {"plasma_frequency_eV": 3.27, "rms_fermi_velocity_1e5_m_per_s": 6.76, "resistivity_times_mean_free_path_1e-16_ohm_m2": 38.1, "lowest_plasma_frequency_eV": 0.09, "highest_plasma_frequency_eV": 5.35, "resistivity_times_mean_free_path_along_best_axis_1e-16_ohm_m2": 16.7, "resistivity_times_mean_free_path_along_worst_axis_1e-16_ohm_m2": null}, "ground_state": {"method": "r²SCAN", "program": "dft", "energy_above_hull_meV_per_atom": 25, "magnetic_order": "none"}, "notes_on_the_results": {"notes": ["The plasma frequency is 5.35 eV along c, 1.89 along a and 0.09 along b, with a root mean square of 3.27. On their own k-mesh, these sums have 0.20 states per eV and atom at the Fermi level.", "The resistivity times λ is 16.7 × 10⁻¹⁶ Ω m² along c, 53.2 along a and 25000 along b, with a harmonic mean of 38.1. A product of over 999 isn't given as a value, since it is only rough, and the k-mesh's noise can make it far too low.", "A plasma frequency under 0.2 eV may be mostly the k-mesh's noise."]}, "run_times": {"this_property": ["r²SCAN single point with band energies (6 atoms, 336 k-points, bands at 110 k-points): 14 s on 4 vCPUs (AMD EPYC).", "r²SCAN single point with band energies, 9 runs (6 atoms, 336 k-points): from 6 s (bands at 320 k-points) to 19 s (bands at 2,422 k-points) on 16 vCPUs (AMD EPYC), summing to 1.7 min.", "BoltzTraP2, band interpolation and Boltzmann transport, 4 runs (6 atoms, 2 bands): from 3 s (110 irreducible k-points) to 14 s (1,717 irreducible k-points) on 4 vCPUs (Intel Xeon), summing to 24 s.", "BoltzTraP2, band interpolation and Boltzmann transport (6 atoms, 2 bands, 4,845 irreducible k-points): 72 s on 32 vCPUs (AMD EPYC).", "Together these used 68 vCPU-minutes."]}}